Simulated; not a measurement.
{"material": "amorphous Ga₂Sn₂O₇ on monolayer WSe₂", "family": "amorphous insulators on monolayer channels", "design": {"channel": "WSe2", "host": "Ga", "guest": "Sn", "share": 0.5, "nitrogen": 0}, "what": "one cell of amorphous Ga₂Sn₂O₇", "formula": "Ga22Sn22O77", "method": "Quenched from the melt with the learned potential PET-MAD, which also gave the vibrations, and relaxed with its cell in r²SCAN (our DFT code). The gap with vibrations is from one snapshot, so its difference from the gap at rest is noisy. A gap is at Γ. It passes over one filled level for every 20 anions, and up to as many empty ones that are spread over fewer than ten atoms. The optical permittivity is from r²SCAN in VASP.", "check_against_measurements": {"summary": "This method failed its check, against 20 barriers for holes by photoemission on MoS₂ and WS₂ of one or more layers. A change of insulator was 1.31 eV off (root mean square), where 0.5 was allowed and predicting no change gives 1.28. The values were 1.0 eV off, and the worst, one each of TiO₂ and ZnO, 2.5 eV. Three changes of channel on silica were 0.95 eV off, against 0.57. Six conduction edges by internal photoemission were from 0.4 eV too low to 1.4 eV too high. These figures are from before hydrogen was tethered to the anions in the melt. The channel's gap, which the barrier for electrons subtracts, is unchecked, as are the density, the permittivity and the bonds.", "properties": {}}, "caveats": ["By our own rule, a cell is partly crystallised if its cations' strongest Bragg peak is over half a perfect crystal's. Glassy ones have 0.15 to 0.4 of it, and some lie between.", "The hybrid's gaps of these glasses can miss those of real films by about 2 eV either way. Silica's is 9.9 eV against a measured 8.9 (Afanas'ev and Stesmans, 2000)."], "quench_ps": 13.8, "partly_crystallised": false, "density_g_cm3": 5.427, "optical_permittivity_zz": 3.677, "gap_ev": {"r2scan": 1.837, "hse06": 2.923, "dielectric_dependent_pbe0": 3.87, "dielectric_dependent_pbe0_with_vibrations": 3.674}, "cations": {"Ga": {"anions_around": 4.5, "median_bond_angstrom": 1.881}, "Sn": {"anions_around": 5.455, "median_bond_angstrom": 2.052}}, "largest_force_left_ev_angstrom": 0.015, "structure_from_learned_potential": {"lattice_angstrom": [[11.813, 0.0, 0.0], [0.0, 11.813, 0.0], [0.0, 0.0, 11.813]], "sites_fractional": [["O", 0.086, 0.8698, 0.951], ["Ga", 0.3672, 0.5412, 0.9255], ["Sn", 0.0155, 0.8371, 0.1027], ["Ga", 0.247, 0.8136, 0.971], ["Sn", 0.8385, 0.3943, 0.9372], ["O", 0.0401, 0.7493, 0.2508], ["O", 0.2958, 0.1943, 0.8994], ["O", 0.2409, 0.0416, 0.0552], ["O", 0.6756, 0.9848, 0.3025], ["Sn", 0.1818, 0.7199, 0.5217], ["O", 0.6938, 0.8792, 0.5849], ["Sn", 0.4849, 0.8101, 0.8678], ["O", 0.8418, 0.9694, 0.9115], ["O", 0.177, 0.568, 0.1081], ["Sn", 0.6688, 0.7023, 0.548], ["Ga", 0.6251, 0.448, 0.2139], ["O", 0.2064, 0.8249, 0.1314], ["Ga", 0.8196, 0.0127, 0.2297], ["O", 0.7289, 0.6677, 0.7053], ["Sn", 0.8378, 0.1614, 0.6369], ["O", 0.5883, 0.5918, 0.2411], ["O", 0.5052, 0.6862, 0.5662], ["O", 0.468, 0.8723, 0.7031], ["O", 0.6315, 0.1743, 0.9056], ["O", 0.4281, 0.3803, 0.894], ["O", 0.4194, 0.9704, 0.2295], ["Sn", 0.8955, 0.6401, 0.7501], ["O", 0.8965, 0.3247, 0.7941], ["Sn", 0.0663, 0.4553, 0.4022], ["O", 0.3163, 0.2039, 0.2449], ["O", 0.4119, 0.7914, 0.0228], ["O", 0.693, 0.0186, 0.089], ["Sn", 0.5532, 0.2998, 0.9693], ["O", 0.9059, 0.513, 0.6354], ["O", 0.136, 0.4129, 0.5522], ["O", 0.234, 0.4587, 0.8997], ["O", 0.444, 0.6283, 0.8092], ["O", 0.7732, 0.4672, 0.1181], ["Ga", 0.1554, 0.9412, 0.4449], ["Sn", 0.1065, 0.1317, 0.6712], ["O", 0.2225, 0.5011, 0.3099], ["O", 0.0519, 0.8348, 0.4885], ["Sn", 0.2027, 0.1798, 0.3684], ["Ga", 0.1446, 0.4253, 0.1789], ["Sn", 0.1073, 0.5659, 0.9464], ["O", 0.5414, 0.1677, 0.3466], ["Ga", 0.6463, 0.4049, 0.5893], ["Ga", 0.4673, 0.1812, 0.4901], ["Sn", 0.4174, 0.5711, 0.6454], ["O", 0.2386, 0.6703, 0.9182], ["O", 0.1104, 0.307, 0.3214], ["O", 0.7548, 0.0885, 0.4956], ["O", 0.7216, 0.3631, 0.309], ["Ga", 0.708, 0.0438, 0.9296], ["O", 0.9758, 0.6854, 0.0327], ["O", 0.5632, 0.2982, 0.5128], ["Sn", 0.6395, 0.5736, 0.835], ["Ga", 0.4741, 0.2499, 0.2301], ["O", 0.9095, 0.4168, 0.4262], ["O", 0.8067, 0.1671, 0.2714], ["O", 0.4747, 0.5496, 0.0348], ["O", 0.0963, 0.0595, 0.8321], ["Ga", 0.2886, 0.3832, 0.5487], ["Ga", 0.6842, 0.7091, 0.2677], ["O", 0.6888, 0.5291, 0.5006], ["Ga", 0.4833, 0.6759, 0.1213], ["Ga", 0.3548, 0.961, 0.6406], ["O", 0.1343, 0.0913, 0.5007], ["O", 0.8127, 0.562, 0.8772], ["O", 0.4717, 0.4025, 0.2655], ["O", 0.1907, 0.0142, 0.3085], ["O", 0.8439, 0.2594, 0.0358], ["O", 0.0122, 0.4871, 0.2382], ["Sn", 0.6059, 0.9798, 0.6878], ["O", 0.9397, 0.9751, 0.1425], ["Sn", 0.0184, 0.3925, 0.6939], ["Ga", 0.3867, 0.516, 0.3267], ["O", 0.0627, 0.6211, 0.4442], ["O", 0.5942, 0.9484, 0.8581], ["O", 0.0403, 0.5449, 0.7911], ["O", 0.2429, 0.772, 0.3726], ["O", 0.447, 0.2086, 0.0791], ["Ga", 0.2894, 0.3344, 0.8189], ["O", 0.8447, 0.6917, 0.4903], ["Ga", 0.7814, 0.2881, 0.1705], ["Ga", 0.275, 0.9602, 0.1845], ["O", 0.6191, 0.7179, 0.9144], ["Ga", 0.9445, 0.765, 0.3853], ["O", 0.4801, 0.0536, 0.5807], ["Ga", 0.2492, 0.0479, 0.8684], ["O", 0.9554, 0.0354, 0.6746], ["O", 0.7209, 0.0914, 0.7312], ["O", 0.259, 0.6363, 0.6376], ["O", 0.3813, 0.4929, 0.482], ["Sn", 0.2791, 0.2041, 0.0702], ["O", 0.3746, 0.6458, 0.2365], ["O", 0.9802, 0.4677, 0.0126], ["Sn", 0.2032, 0.6772, 0.2405], ["O", 0.254, 0.8846, 0.5561], ["O", 0.3497, 0.4089, 0.6864], ["O", 0.9713, 0.7862, 0.7474], ["O", 0.6647, 0.4166, 0.9082], ["Sn", 0.7045, 0.2275, 0.4078], ["O", 0.8686, 0.9063, 0.3597], ["O", 0.3201, 0.2402, 0.4835], ["O", 0.6544, 0.7835, 0.3983], ["Ga", 0.8451, 0.5341, 0.4914], ["O", 0.5726, 0.4836, 0.6995], ["O", 0.271, 0.0755, 0.704], ["Ga", 0.7346, 0.9279, 0.4386], ["O", 0.6185, 0.3094, 0.1316], ["O", 0.3168, 0.907, 0.8651], ["O", 0.1532, 0.2883, 0.7399], ["Sn", 0.9048, 0.5697, 0.1398], ["O", 0.7656, 0.302, 0.5654], ["Sn", 0.9745, 0.9361, 0.8241], ["Sn", 0.5709, 0.9496, 0.1773], ["O", 0.9864, 0.2415, 0.6047], ["O", 0.5981, 0.7857, 0.1576], ["O", 0.8341, 0.6796, 0.2496], ["O", 0.1634, 0.3168, 0.078]]}, "structure_after_r2scan": {"lattice_angstrom": [[11.794, 0.204, 0.025], [0.204, 11.584, 0.062], [0.025, 0.062, 12.047]], "sites_fractional": [["O", 0.084, 0.8728, 0.955], ["Ga", 0.3665, 0.5406, 0.9284], ["Sn", 0.0161, 0.8382, 0.1054], ["Ga", 0.2457, 0.8153, 0.9755], ["Sn", 0.8407, 0.396, 0.9412], ["O", 0.0375, 0.7512, 0.2546], ["O", 0.2987, 0.1923, 0.899], ["O", 0.2467, 0.0368, 0.0572], ["O", 0.6851, 0.9768, 0.2907], ["Sn", 0.1846, 0.7168, 0.5231], ["O", 0.6894, 0.8782, 0.5808], ["Sn", 0.4805, 0.815, 0.8696], ["O", 0.8394, 0.9738, 0.9125], ["O", 0.176, 0.5642, 0.1108], ["Sn", 0.6637, 0.7022, 0.548], ["Ga", 0.6217, 0.4489, 0.209], ["O", 0.2036, 0.8236, 0.1341], ["Ga", 0.8364, 0.0109, 0.2513], ["O", 0.7256, 0.6679, 0.7039], ["Sn", 0.8398, 0.1505, 0.6249], ["O", 0.5829, 0.5935, 0.2444], ["O", 0.5005, 0.6854, 0.5686], ["O", 0.47, 0.8718, 0.7039], ["O", 0.6313, 0.1832, 0.8859], ["O", 0.4309, 0.382, 0.8892], ["O", 0.4207, 0.9645, 0.2356], ["Sn", 0.8934, 0.6422, 0.7531], ["O", 0.9027, 0.33, 0.8018], ["Sn", 0.065, 0.4552, 0.4026], ["O", 0.3188, 0.202, 0.2421], ["O", 0.4088, 0.7937, 0.0241], ["O", 0.6653, 0.0392, 0.0756], ["Sn", 0.5562, 0.3018, 0.9695], ["O", 0.91, 0.5165, 0.6374], ["O", 0.1347, 0.4111, 0.5508], ["O", 0.2338, 0.4545, 0.9037], ["O", 0.4429, 0.6277, 0.8109], ["O", 0.7714, 0.4685, 0.1172], ["Ga", 0.161, 0.9378, 0.4415], ["Sn", 0.1089, 0.1295, 0.6666], ["O", 0.2212, 0.5005, 0.3127], ["O", 0.0551, 0.8382, 0.495], ["Sn", 0.2089, 0.1782, 0.3665], ["Ga", 0.1434, 0.4214, 0.1835], ["Sn", 0.106, 0.5644, 0.9514], ["O", 0.5467, 0.1667, 0.3433], ["Ga", 0.6455, 0.402, 0.5893], ["Ga", 0.4721, 0.1824, 0.4832], ["Sn", 0.4174, 0.569, 0.6501], ["O", 0.2369, 0.6692, 0.9244], ["O", 0.1109, 0.3066, 0.3202], ["O", 0.7552, 0.0854, 0.4874], ["O", 0.722, 0.3665, 0.3041], ["Ga", 0.7006, 0.0469, 0.9256], ["O", 0.9749, 0.6878, 0.0373], ["O", 0.5637, 0.3016, 0.5068], ["Sn", 0.6387, 0.5747, 0.8321], ["Ga", 0.4746, 0.2486, 0.2265], ["O", 0.9101, 0.4148, 0.4285], ["O", 0.8145, 0.1683, 0.2755], ["O", 0.4708, 0.5472, 0.0394], ["O", 0.0984, 0.0594, 0.8268], ["Ga", 0.2883, 0.3847, 0.5483], ["Ga", 0.6793, 0.7102, 0.2679], ["O", 0.6888, 0.5285, 0.5041], ["Ga", 0.4799, 0.6765, 0.1236], ["Ga", 0.3602, 0.9597, 0.6309], ["O", 0.1406, 0.0921, 0.4988], ["O", 0.8113, 0.5664, 0.8781], ["O", 0.471, 0.4017, 0.2658], ["O", 0.191, 0.0132, 0.3072], ["O", 0.8433, 0.2556, 0.0355], ["O", 0.011, 0.491, 0.2414], ["Sn", 0.6052, 0.9796, 0.6874], ["O", 0.9371, 0.979, 0.1442], ["Sn", 0.0203, 0.3927, 0.6997], ["Ga", 0.3861, 0.5169, 0.3301], ["O", 0.0612, 0.6237, 0.4467], ["O", 0.5906, 0.9524, 0.8537], ["O", 0.04, 0.5458, 0.7973], ["O", 0.2379, 0.7693, 0.3738], ["O", 0.4477, 0.2129, 0.0769], ["Ga", 0.2928, 0.3344, 0.8169], ["O", 0.8419, 0.6927, 0.4895], ["Ga", 0.7825, 0.2853, 0.1685], ["Ga", 0.2781, 0.9563, 0.1866], ["O", 0.616, 0.7194, 0.9124], ["Ga", 0.9524, 0.7619, 0.3959], ["O", 0.4831, 0.0545, 0.5766], ["Ga", 0.2521, 0.0493, 0.8588], ["O", 0.9612, 0.0286, 0.6717], ["O", 0.7237, 0.0866, 0.7208], ["O", 0.2563, 0.6347, 0.6439], ["O", 0.3772, 0.4978, 0.4833], ["Sn", 0.2811, 0.201, 0.0674], ["O", 0.3705, 0.6469, 0.237], ["O", 0.9794, 0.4672, 0.0174], ["Sn", 0.1992, 0.6745, 0.2418], ["O", 0.263, 0.8815, 0.5502], ["O", 0.3515, 0.4042, 0.6836], ["O", 0.9663, 0.789, 0.7536], ["O", 0.6658, 0.4213, 0.9137], ["Sn", 0.706, 0.2324, 0.4044], ["O", 0.8737, 0.907, 0.3718], ["O", 0.3236, 0.242, 0.4772], ["O", 0.6482, 0.7832, 0.3981], ["Ga", 0.8451, 0.5329, 0.4968], ["O", 0.5746, 0.4796, 0.7011], ["O", 0.2743, 0.0736, 0.6997], ["Ga", 0.7286, 0.9236, 0.4349], ["O", 0.6195, 0.3076, 0.1301], ["O", 0.3154, 0.9033, 0.8648], ["O", 0.1579, 0.2867, 0.7376], ["Sn", 0.9008, 0.5709, 0.1411], ["O", 0.7671, 0.2985, 0.5614], ["Sn", 0.9746, 0.94, 0.828], ["Sn", 0.5711, 0.9538, 0.1732], ["O", 0.9845, 0.2418, 0.6104], ["O", 0.5965, 0.7861, 0.1542], ["O", 0.829, 0.6832, 0.2459], ["O", 0.1591, 0.312, 0.0823]]}, "run_times": ["r²SCAN and HSE06 on the channel in our DFT code, 2 runs (3 to 12 atoms): 24 to 45 s each on 16 vCPUs (AMD EPYC, Intel Xeon).", "melt, quench and vibrations of the glass with PET-MAD, 6 runs (121 atoms): 1,995 to 3,324 s each on 4 vCPUs (AMD EPYC).", "r²SCAN relaxation of the glass in our DFT code, 6 runs (121 atoms): 168 to 764 s each on 16 vCPUs (AMD EPYC, Intel Xeon).", "levels of the glass in our DFT code, once with HSE06 and twice with dielectric-dependent PBE0, 6 runs (121 atoms): 390 to 684 s each on 16 vCPUs (AMD EPYC, Intel Xeon).", "melt and quench of the film with PET-MAD, 16 runs (144 atoms): 1,866 to 4,532 s each on 4 vCPUs (AMD EPYC).", "relaxation of the sheet on the film with PET-MAD and D3, 16 runs (180 atoms): 443 to 1,261 s each on 4 vCPUs (AMD EPYC).", "r²SCAN+rVV10 relaxation of the stack in our DFT code, 16 runs (180 atoms): 93 to 167 s each on 16 vCPUs (AMD EPYC, Intel Xeon)."]}